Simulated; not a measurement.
{"formula": "LaHg2Cd", "space_group": "Fm-3m", "property": "plasma frequency and Fermi velocity", "method": {"name": "r²SCAN", "program": "The DFT code and BoltzTraP2 26.3.1", "known_error": "In our tests on 28 metals, its plasma frequencies missed the measured ones by 13% in the median and were mostly too high, most of all in the magnets Fe and FeSn, at 1.7 and 2.6 times the measured."}, "notes": ["BoltzTraP2 interpolated the bands from 73 irreducible k-points. The sums over the Fermi surface are at 300 K, without spin–orbit coupling. The plasma frequency is Drude's, unscreened. All electrons are taken to have one mean free path λ, which isn't calculated. Correlations that make electrons heavier are left out."], "values": {"plasma_frequency_eV": 5.99, "rms_fermi_velocity_1e5_m_per_s": 9.51, "resistivity_times_mean_free_path_1e-16_ohm_m2": 13.4}, "structure": {"cell": {"a": 7.391}, "sites": [["La", "4a", 0, 0, 0], ["Hg", "8c", 0.25, 0.25, 0.25], ["Cd", "4b", 0.5, 0.5, 0.5]], "relaxed_in": "r²SCAN", "starting_structure": "a calculated one from the Materials Project"}, "ground_state": {"method": "r²SCAN", "program": "dft", "energy_above_hull_meV_per_atom": 0, "magnetic_order": "none"}, "notes_on_the_results": {"notes": ["On their own k-mesh, these sums have 0.38 states per eV and atom at the Fermi level."]}, "run_times": {"this_property": ["r²SCAN single point with band energies, 3 runs (4 atoms, 432 k-points): from 5 s (bands at 73 k-points) to 18 s (bands at 320 k-points) on 4 vCPUs (Intel Xeon), summing to 31 s.", "BoltzTraP2, band interpolation and Boltzmann transport, 2 runs (4 atoms, 3 bands): 6 s (35 irreducible k-points) and 7 s (73 irreducible k-points) on 4 vCPUs (AMD EPYC).", "Together these used 2.9 vCPU-minutes."]}}